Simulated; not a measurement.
{"formula": "V6Ru5Rh", "space_group": "C2/m", "property": "Mössbauer parameters", "of": {"nucleus": "99Ru"}, "method": {"name": "r²SCAN", "program": "dft", "known_error": "In our tests its isomer shifts missed 11 measured ones by 0.06 mm/s on average, of a range of 1.9."}, "notes": ["The parameters are for atoms at rest. Velocities are for the γ ray of 89.4 keV. The coupling is eQVzz, for the excited level's tabulated quadrupole moment Q of +231 mb (Stone, IAEA, INDC(NDS)-0833, 2021). A site's number counts its element's sites in the structure's order.", "The hyperfine field rests on the calculated magnetic order, leaves out its orbital and dipolar parts, which can be as large, and isn't given as a value. In our tests on two oxides, with parallel spins, it was 0.9 and 2.9 times the measured one.", "The isomer shift is against Ru metal, from the density at the nucleus by a straight line that is fitted to the measured shifts of 11 sites. Four of those are complex ions, which we calculated in salts of our own choice. We haven't compared this nucleus's calculated couplings with measured ones.", "The gradients are those of the magnetic state, whose order, uneven filling of the orbitals or slight distortion can give a site a gradient or an asymmetry that the structure's symmetry forbids.", "Where the asymmetry is near 1, the signs and Vzz's axis say little.", "The remaining notes are on the crystal's structure and ground state.", "r²SCAN can give a metal moments that are too large, or that the real one lacks, and can choose the wrong order."], "values": {"sites": {"Ru1": {"isomer_shift_mm_per_s": 0.02, "quadrupole_coupling_mm_per_s": -0.15, "Vzz_1e21_V_per_m2": -1.98, "asymmetry": 0.87, "Vzz_axis": "at 83° to its shortest bond (to V)", "contact_hyperfine_field_T": null}, "Ru2": {"isomer_shift_mm_per_s": 0.12, "quadrupole_coupling_mm_per_s": -0.22, "Vzz_1e21_V_per_m2": -2.87, "asymmetry": 0.49, "Vzz_axis": "at 73° to its shortest bond (to V)", "contact_hyperfine_field_T": null}, "Ru3": {"isomer_shift_mm_per_s": 0.11, "quadrupole_coupling_mm_per_s": 0.19, "Vzz_1e21_V_per_m2": 2.47, "asymmetry": 0.69, "Vzz_axis": "along a", "contact_hyperfine_field_T": null}}, "mean_isomer_shift_mm_per_s": 0.1}, "structure": {"cell": {"a": 13.298, "b": 5.769, "c": 4.339, "beta": 103.83}, "sites": [["V", "4g", 0, 0.2466, 0], ["V", "8j", 0.1773, 0.2495, 0.632], ["Ru", "2c", 0, 0, 0.5], ["Ru", "4i", 0.157, 0, 0.1118], ["Ru", "4i", 0.3445, 0, 0.888], ["Rh", "2d", 0, 0.5, 0.5]], "relaxed_in": "r²SCAN", "starting_structure": "a calculated one from the Alexandria database"}, "ground_state": {"method": "r²SCAN", "program": "dft", "energy_above_hull_meV_per_atom": 27, "magnetic_order": "antiferromagnetic"}, "notes_on_the_results": {"notes": ["At Ru1 the calculation gives a contact hyperfine field of zero.", "At Ru2 the calculation gives a contact hyperfine field of size 3.6 T.", "At Ru3 the calculation gives a contact hyperfine field of size 4.1 T.", "By Löwdin's projections, Ru1's d orbitals hold 7.35 electrons, and dxy + dx²−y² − (dxz + dyz)/2 − dz² is −0.04, with z along the axis of Vzz; Ru2's d orbitals hold 7.36 electrons, and dxy + dx²−y² − (dxz + dyz)/2 − dz² is −0.06, with z along the axis of Vzz; Ru3's d orbitals hold 7.37 electrons, and dxy + dx²−y² − (dxz + dyz)/2 − dz² is +0.01, with z along the axis of Vzz. These counts move charge from anions to cations, so they compare only between sites with like neighbours, and to about 0.03 electron. A positive imbalance makes Vzz more positive, but uneven p orbitals, which aren't counted, often outweigh it."]}, "run_times": {"this_property": ["r²SCAN single point with electric field gradients, 2 runs (24 atoms, spin-polarised): 1.8 min (288 k-points) and 3.1 min (576 k-points) on 16 vCPUs (AMD EPYC).", "r²SCAN single point (24 atoms, 288 k-points, spin-polarised): 2.2 min on 16 vCPUs (AMD EPYC).", "Together these used 1.9 vCPU-hours."]}}